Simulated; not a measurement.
{"formula": "BaS", "space_group": "P6_3/mmc", "property": "refractive index and optical absorption", "method": {"name": "r²SCAN+rVV10 by independent particles, moved to HSE06's gap, without excitons, local fields, phonons or spin–orbit coupling", "program": "dft", "known_error": "In our tests on 54 crystals with direct gaps over 1.2 eV, it missed the refractive index measured below the gap by 3% on average, while Abbe numbers were about a quarter too high, and absorption near the edge was often only half the measured."}, "notes": ["The onsets share the error of HSE06's gap. In our tests on 150 semiconductors to which it gave 1 to 4 eV, HSE06 missed the measured gap by 0.3 eV on average, and was up to about 1 eV too narrow in ionic ones.", "The remaining notes are on the crystal's structure and ground state.", "The gap in r²SCAN+rVV10 is typically 20 to 30% too narrow, by our tests."], "values": {"refractive_index_at_long_wavelengths": 2.13, "electronic_permittivity": 4.56, "refractive_index_at_589_nm": 2.23, "refractive_index_at_589_nm_by_polarisation": {"across c": 2.19, "along c": 2.31}, "birefringence_at_long_wavelengths": 0.074, "birefringence_at_589_nm": 0.115, "abbe_number": 14, "onset_of_direct_absorption_at_1_per_μm_eV": 3.16, "onset_above_band_gap_eV": 0.32, "onset_of_direct_absorption_at_10_per_μm_eV": 3.53, "direct_absorption_at_589_nm_per_μm": 0, "efficiency_of_an_ideal_solar_cell_0.5_μm_thick_by_direct_absorption_percent": 2.7}, "measured": ["Measured on BaS (rock-salt, Fm-3m): electronic permittivity 4.64.", "Measured on BaS (B1, rock salt, Fm-3m): refractive index 2.155 (at 589 nm).", "Measured on BaS (Fm-3m): refractive index 2.155 (at 589 nm, 298 K).", "Measured on BaS (Fm-3m): refractive index 2.155 (at 589 nm).", "Measured on BaS (Fm-3m): refractive index 2.16 (at 590 nm).", "Measured on BaS (Fm-3m): refractive index 2.075 (long-wavelength limit, n infinity)."], "structure": {"cell": {"a": 4.376, "c": 7.742}, "sites": [["Ba", "2c", "1/3", "2/3", 0.25], ["S", "2a", 0, 0, 0]], "relaxed_in": "r²SCAN+rVV10", "starting_structure": "a calculated one from the Open Quantum Materials Database"}, "ground_state": {"method": "r²SCAN+rVV10", "program": "dft", "energy_above_hull_meV_per_atom": 64, "magnetic_order": "none"}, "notes_on_the_results": {"notes": ["Every transition is moved up by 0.66 eV, which makes the least direct gap 3.16 eV, as in HSE06. The band gap in HSE06 is 2.84 eV, and without phonons nothing is absorbed between the two.", "The transition across r²SCAN+rVV10's least direct gap, at M, is allowed: its Kane energy 2|p|²/m is 1.16 eV, as a mean over polarisations (0.00 across c and 3.5 along c).", "Some polarisation reaches 1 per μm at 3.16 eV, and at 3.44 eV all of them do, a spread of 0.29 eV. By axis, it is first reached at 3.44 eV across c and 3.16 eV along c.", "Up to 10 eV, the mean ε₂, smoothed by 0.1 eV, has peaks of 6.0 at 5.3 eV and 8.4 at 7.5 eV.", "Sunlight (AM1.5G) offers 2.8 mA/cm² above the band gap of 2.84 eV, of which a film 500 nm thick on a mirror, with no reflection at its front, absorbs 1.2 by direct transitions. With only the radiative loss of a perfect absorber with that gap, a film's efficiency would be 2.7%. With so indirect a gap a real film also absorbs with a phonon's help, as silicon does, and could be far more efficient.", "The remaining notes are on the crystal's structure and ground state.", "The crystal lies 64 meV per atom above another structure of this formula, a measured one (COD 9008600) in space group Fm-3m."]}, "run_times": {"this_property": ["HSE06 single point with band energies (4 atoms, 81 k-points, bands at 1 k-point): 9 s on 16 vCPUs (AMD EPYC).", "r²SCAN+rVV10 single point with independent-particle optics (4 atoms, 196 k-points, 49 bands, k·p interpolation between the k-points): 17 s on 4 vCPUs (AMD EPYC).", "r²SCAN+rVV10 single point with independent-particle optics (4 atoms, 196 k-points, 1 k-point for the optics, 20 empty bands): 7 s on 4 vCPUs (AMD EPYC).", "Together these used 4.0 vCPU-minutes."]}}